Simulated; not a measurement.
{"formula": "PdPt2Te2", "space_group": "P-1", "property": "relaxed structure and formation energy", "method": {"name": "r²SCAN", "program": "our DFT code", "known_error": "On compounds other than oxides and halides in our tests, it missed measured formation enthalpies by 0.06 eV per atom and volumes by 1.6% on average. Its competing phases and elements may have used any of our builds. Put on one zero, their energies agreed within 0.13 meV per atom in nine of ten, but about one magnetic run in fifty ended in another state."}, "notes": ["DFT took every step of the relaxation. No distortion of lower symmetry was looked for, except any that an order of spins or orbitals brings, so the crystal may be unstable against one.", "The values with spin–orbit coupling rest on a further run, with no atom moved. All the others leave it out. In our tests on six compounds, our DFT code and VASP differed by 0.01 eV per atom on average in the coupling's effect on the formation energy.", "The hull is built from a list of measured and predicted phases of these elements, in the same method. Most of those were relaxed by a learned potential and then loosely by DFT, which in a few left the potential's cell as it was.", "In our tests the cohesive energies of 22 transition metals missed by 0.4 eV per atom on average, and a compound carries its elements' errors in proportion.", "The states at the Fermi level are averaged over about 0.1 eV.", "A label such as Pt1 counts that element's sites, in the structure's order.", "The formation energy is relative to fcc Pd (ferromagnetic in r²SCAN, unlike the real metal; the moments lower that metal by about 10 meV per Pd atom), fcc Pt and trigonal Te.", "Our list of phases has no other structure of this formula, so none was compared."], "caution": "Some of these results are doubtful; see the notes after them.", "values": {"formation_energy_eV_per_atom": -0.218, "energy_above_hull_meV_per_atom": 118, "cohesive_energy_eV_per_atom": 4.22, "band_gap_eV": 0.0, "states_at_fermi_level_per_eV_per_atom": 0.39, "unenhanced_sommerfeld_coefficient_mJ_per_K2_per_mol_of_atoms": 0.91, "density_g_per_cm3": 12.39, "volume_Å3_per_atom": 20.15, "magnetic_order": "none", "formation_energy_with_spin_orbit_eV_per_atom": -0.177, "band_gap_with_spin_orbit_eV": 0.0, "states_at_fermi_level_with_spin_orbit_per_eV_per_atom": 0.4, "dimensions_of_bonding": 3, "is_polar": false, "nearest_neighbours_Å": {"Pt–Te": 2.58, "Pd–Te": 2.59}, "neighbours": {"Pd": "4 Te at 2.59 to 2.80 Å, 2 Pd at 2.77 and 2.86 Å and 3 Pt (1 at 2.82, 1 at 2.92 and 1 at 2.98 Å)", "Pt1": "5 Te at 2.64 to 3.13 Å, 1 Pt at 2.81 Å and 2 Pd at 2.92 and 2.98 Å", "Pt2": "4 Te at 2.58 to 3.09 Å, 2 Pt at 2.81 and 2.88 Å and 1 Pd at 2.82 Å [PtTe₄, all to one side, with angles of 79 to 142°; 1 more Te at 3.31 Å]", "Te1": "5 Pt at 2.64 to 3.09 Å and 2 Pd at 2.75 and 2.80 Å", "Te2": "4 Pt (1 at 2.58, 2 at 2.70 and 1 at 3.13 Å) and 2 Pd at 2.59 and 2.70 Å"}, "lowest_mixture_of_other_formulas": [{"formula": "PtTe", "space_group": "R-3m", "share_of_atoms": 0.533, "formation_energy_eV_per_atom": -0.381, "structure_is_from": "the Materials Project"}, {"formula": "Pd3Te2", "space_group": "R32", "share_of_atoms": 0.333, "formation_energy_eV_per_atom": -0.398, "structure_is_from": "OQMD"}, {"formula": "Pt", "share_of_atoms": 0.133}], "energy_above_that_mixture_meV_per_atom": 118}, "structure": {"cell": {"a": 5.527, "b": 6.719, "c": 6.821, "alpha": 118.52, "beta": 103.34, "gamma": 101.74}, "sites": [["Pd", "2i", 0.2457, 0.0247, 0.4792], ["Pt", "2i", 0.1405, 0.4714, 0.7282], ["Pt", "2i", 0.381, 0.2764, 0.264], ["Te", "2i", 0.1421, 0.8885, 0.7824], ["Te", "2i", 0.3167, 0.6111, 0.195]], "relaxed_in": "r²SCAN", "before_relaxation": {"source": "a calculated one from the Alexandria database", "space_group": "P-1", "cell": {"a": 5.516, "b": 6.765, "c": 6.833, "alpha": 118.26, "beta": 104.16, "gamma": 100.5}, "sites": [["Pd", "2i", 0.2459, 0.0215, 0.4806], ["Pt", "2i", 0.1391, 0.4722, 0.7246], ["Pt", "2i", 0.3852, 0.271, 0.2665], ["Te", "2i", 0.1483, 0.8934, 0.7886], ["Te", "2i", 0.3192, 0.6075, 0.1954]]}}, "notes_on_the_results": {"notes": ["Through its 4 Te, Pd shares edges with 2 Pd and 2 Pt, and corners with 14 Pt. Through its 5 Te, Pt1 shares edges with 2 Pd and 5 Pt, and corners with 6 Pd and 7 Pt (Pt–Te–Pt 76 to 172°). Through its 4 Te, Pt2 shares edges with 4 Pt, and corners with 8 Pd and 7 Pt (Pt–Te–Pt 76 to 172°).", "Started from a learned potential's guess instead, DFT relaxes the crystal into another form, which isn't clearly lower.", "No lower state came from starting with parallel spins."]}, "run_times": {"relaxation_and_ground_state": ["The learned potential PET-MAD, first guess at the structure, which DFT may not use (10 atoms): 14 s on 4 vCPUs (AMD EPYC).", "Our DFT code, r²SCAN single point, 3 runs (10 atoms): from 20 s to 25 s (both of those: 48 k-points, spin-polarised) on 4 vCPUs, summing to 69 s.", "Our DFT code, r²SCAN single point, 15 runs: from 7 s (10 atoms, 180 k-points, light settings) to 36 s (20 atoms, 90 k-points, spin-polarised, light settings) on 16 vCPUs, summing to 4.1 min.", "Our DFT code, r²SCAN relaxation, 4 runs (10 atoms): from 16 s (80 k-points, 8 steps) to 31 s (441 k-points, 5 steps) on 16 vCPUs (AMD EPYC), summing to 88 s.", "Our DFT code, r²SCAN single point with band energies (10 atoms, 245 k-points, bands at 574 k-points): 20 s on 16 vCPUs (AMD EPYC).", "Our DFT code, r²SCAN single point with density of states (10 atoms, 120 k-points, 960-point k-mesh for the density of states): 15 s on 16 vCPUs (AMD EPYC).", "Our DFT code, r²SCAN+SOC single point with density of states (10 atoms, 120 k-points, 960-point k-mesh for the density of states): 89 s on 16 vCPUs (Intel Xeon).", "Together these used 2.1 vCPU-hours."]}}